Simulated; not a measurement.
{"film": "amorphous In–Ga oxide (In:Ga = 1:1)", "defect": "an oxygen vacancy", "method": "Plane-wave PAW DFT in VASP 6.6.1, with the potentials In_d, Ga_d_GW, Zn, O and H, at 450 eV, in a periodic amorphous cell of about 72 metal atoms, made self-consistent at the one k-point (¼, ¼, ¼). Each run begins with a rough one in PBEsol, which in a charged cell gives a BRMIX warning, as it starts from neutral atoms. Every run is a single point at a structure that r²SCAN relaxed in our DFT code, in a cell that a learned potential had quenched. A defect's structure is a minimum from a search about one site. It needn't be the lowest there, nor its charge the stable one. The cell has one defect for about 100 O, and a uniform background cancels any charge. Its O are matched to the perfect film's by the least movement, which also names any vacant site, and a distance from the defect is from the nearest of that site and its H. r²SCAN and LAK are meta-GGAs, and HSE06 is a screened hybrid. A shift is a core electron's binding energy, as XPS sees it, less its element's mean in the perfect cell. An initial-state shift has no hole, and is that of the depth of r²SCAN's 1s level, for the metals too. A shift with the hole comes from the cost in total energy of taking an electron from one atom's O 1s, In 3d, Ga 2p or Zn 2p shell and out of the cell, while the valence electrons relax, without spin, and the atoms and the other core electrons are held. That cost less the 1s level's depth is set against its mean over eight O, or two atoms of that metal, drawn at random from the perfect cell, and the difference is added to the initial-state shift. A defect's cell is aligned with the perfect one on the levels of the half of the atoms that lie furthest from the defect. The atoms described are any hydroxyl's O, the nearest metal to any H on metal and, where electrons are trapped, the nearby metal or pair of metals whose spheres gain most s electrons in r²SCAN. Beside an H, those must also match the metals that hold the electrons in our DFT code. If that leaves no O or no metal, the most changed one is added, which is that within 4 Å whose 1s level the defect moves most, up or down. In, Ga and Zn count as bonded to O within 2.65, 2.35 and 2.5 Å, and to H within 2.45, 2.2 and 2.25, and H to O within 1.3.", "film's_making": "The film is modelled by 8 cubic, periodic and stoichiometric cells of 180 atoms, with no surface and no hydrogen of their own. A learned potential cooled each from a melt, at 10 K/ps from 1,900 to 700 K, at no pressure. r²SCAN relaxed the cells to zero pressure, though a cube keeps a shear stress of about 1 GPa, and aged them: it put a vacancy (neutral, and +2) or a proton at each O, or a hydride beside each metal atom, relaxed, undid that and relaxed again, and kept any form that was over 0.04 eV lower with no O–O or metal–metal bond. A wider search can still find lower ones. A sputtered or ALD film isn't made so, and its structure may differ.", "known_errors": "An initial-state shift can have the wrong sign beside a defect: in our first 450 or so defects, r²SCAN's hole added 0.4 to 1.0 eV at a hydroxyl, and took 0.3 to 1.0 eV from a metal with trapped electrons, 0.2 ± 0.1 from a hydride's metal and 0.1 ± 0.2 from an O beside a vacancy. Beside a charged defect that was alone, with no free carriers, the shifts would be roughly 0.2 eV higher for each positive charge and lower for each negative one, which can be 100% of them, and that isn't added. The few drawn atoms leave the zero of the shifts with a hole unsure by about 0.04 eV, or 8% of a shift of 0.5 eV. In five defects' cells, a cutoff of 600 eV or four k-points moved r²SCAN's shifts by at most 0.01 eV, or 2% of their mean size. Between gases, such shifts were within about 5% of those of PySCF with all electrons, though each metal had only two or three gases. No larger cell was tried, and no second code has repeated a film.", "lab_check": "Against hydroxyls' measured O 1s shifts in eight crystalline hydroxides and oxyhydroxides, r²SCAN's were 14% (0.16 eV) off on average, mostly too small, which passes our bar of 25%. LAK's and HSE06's were 12% off. In amorphous InGaZnO₄, ZnGa₂O₄ and ZnAl₂O₄, seven separations of O 1s from a metal's line, less the same in that metal's own oxide, were 92% (0.23 eV) off in r²SCAN, which misses that bar, though the sources themselves scatter by 0.1 to 0.3 eV. The shifts of metal–metal bonds in GaSe and InSe had the right sign and were 33% too small, but are too few for a test. No shift at a vacancy or a hydride was checked.", "series": "XPS shifts: oxygen vacancies in amorphous In–Ga oxide (In:Ga = 1:1)", "cell": {"name": "cell 3, site 149", "atoms_with_no_defect": "In36 Ga36 O108", "side_Å": 13.2, "film's_density_g/cm³": 6.02}, "charge": "0", "metals_about_the_vacant_site_in_the_perfect_film": "InGa3", "atoms_within_4_Å_of_the_defect_or_described_below,_by_their_numbers_in_this_cell,_xyz_in_Å": "the vacant site: 0.00 0.00 0.00; In 19: 0.60 0.70 -1.12; Ga 68: 0.88 -0.74 1.08; O 107: -1.51 1.11 -1.42; O 113: -0.56 -1.54 1.97; Ga 48: -1.96 1.78 0.18; O 143: -0.18 -0.90 -2.51; O 82: 0.61 -2.62 0.02; Ga 53: -0.55 -2.27 -1.39; O 157: -0.75 2.37 1.40; O 121: 1.27 0.64 2.49; O 103: 1.86 2.37 -0.01; Ga 69: 1.06 2.30 1.71; O 160: 2.73 -1.14 0.96; O 106: -3.03 0.37 0.91; O 120: -2.08 -2.39 -0.43; In 31: -1.92 -0.36 2.86; O 122: 1.51 1.74 -2.66; In 29: -1.82 0.31 -3.37; In 0: -1.17 -3.53 1.14", "about_this_form": ["The film doesn't go back once this defect is undone, so its changes include a lasting rearrangement."], "atoms": [{"line": "O 1s of atom 122", "is": "the most changed O within 4 Å", "neighbours_(and_how_many_O_each_metal_has)": "Ga at 1.86 Å (5 O), Ga at 1.88 Å (6 O), In at 2.07 Å (4 O)", "from_the_defect_Å": 3.52, "in_the_perfect_film": "Ga at 1.87 Å (4 O), Ga at 1.91 Å (6 O), In at 2.06 Å (6 O)", "moved_from_there_Å": 0.48, "initial-state_shift_in_r²SCAN_eV": -0.3, "of_which_the_change_from_the_perfect_film_eV": -0.25, "shift_with_the_hole_eV": {"r²SCAN": -0.22, "LAK": -0.24, "HSE06": -0.26}}, {"line": "In 3d of atom 19", "is": "a metal with a share of the trapped electrons", "neighbours": "O at 2.07, 2.17, 2.26 and 2.37 Å; nearest metal Ga at 2.65 Å", "from_the_defect_Å": 1.45, "in_the_perfect_film": "O at 2.06, 2.16, 2.18, 2.22, 2.25 and 2.30 Å; nearest metal Ga at 2.77 Å", "moved_from_there_Å": 0.86, "s_electrons_gained_in_r²SCAN": 0.17, "initial-state_shift_in_r²SCAN_eV": 0.09, "of_which_the_change_from_the_perfect_film_eV": -0.07, "shift_with_the_hole_eV": {"r²SCAN": -0.42, "LAK": -0.43, "HSE06": -0.47}}, {"line": "Ga 2p of atom 68", "is": "a metal with a share of the trapped electrons", "neighbours": "O at 1.86, 1.90, 2.01 and 2.18 Å; nearest metal In at 2.65 Å", "from_the_defect_Å": 1.58, "in_the_perfect_film": "O at 1.86, 1.89, 1.90, 1.94 and 2.05 Å; nearest metal Ga at 3.00 Å", "moved_from_there_Å": 0.33, "s_electrons_gained_in_r²SCAN": 0.08, "initial-state_shift_in_r²SCAN_eV": 0.15, "of_which_the_change_from_the_perfect_film_eV": 0.17, "shift_with_the_hole_eV": {"r²SCAN": -0.32, "LAK": -0.37, "HSE06": -0.34}}], "other_atoms_within_4_Å": {"columns": "the atom (and its neighbours), its distance from the defect in Å, its initial-state shift in r²SCAN, and the change in that from the perfect film, in eV", "rows": ["O 107 (In2Ga) 2.35 -0.15 0.14", "O 113 (In2Ga) 2.56 -0.15 0.04", "Ga 48 (4 O) 2.65 0.45 0.34", "O 143 (In3Ga) 2.67 0.45 0.22", "O 82 (In2Ga2) 2.69 0.17 0.07", "Ga 53 (4 O, was 5 O) 2.72 0.19 0.07", "O 157 (InGa2) 2.86 0.07 0.22", "O 121 (InGa2) 2.87 0.32 0.01", "O 103 (In3Ga) 3.01 0.59 -0.16", "Ga 69 (4 O) 3.05 0.14 -0.03", "O 160 (InGa2) 3.11 0.07 -0.14", "O 106 (In3Ga) 3.19 0.46 0.02", "O 120 (In2Ga) 3.20 0.30 0.15", "In 31 (5 O) 3.47 0.39 0.05", "In 29 (5 O) 3.84 0.17 -0.08", "In 0 (6 O) 3.89 0.35 0.04"]}, "initial-state_shifts_in_r²SCAN_of_the_cell's_107_O": {"mean_change_from_the_perfect_film_of_the_11_within_4_Å_eV": 0.03, "greatest_eV": {"here": 0.7, "at_the_same_sites_in_the_perfect_film": 0.81}, "number_over_+0.8_eV": {"here": 0, "at_the_same_sites_in_the_perfect_film": 1}}, "mean_seconds_for_one_hole_on_16_vCPUs,_with_the_last_two_starting_from_r²SCAN's_orbitals": {"the start in PBEsol": 400, "r²SCAN": 549, "LAK": 729, "HSE06": 3535}, "run_times": ["r²SCAN ground state, with core levels and field gradients, in VASP, 2 runs (179 to 180 atoms): 501 to 914 s each on 16 vCPUs (AMD EPYC, Intel Xeon).", "single points with a core hole in r²SCAN, then LAK, then HSE06, in VASP, 3 runs (179 atoms): 3,613 to 6,544 s each on 16 vCPUs (AMD EPYC, Intel Xeon).", "LAK ground state, with core levels and field gradients, in VASP (179 atoms): 827 s on 16 vCPUs (Intel Xeon).", "HSE06 ground state, with core levels and field gradients, in VASP (179 atoms): 4,146 s on 16 vCPUs (Intel Xeon)."]}